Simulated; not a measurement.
{"formula": "CaCo2In9", "space_group": "P6/mmm", "property": "Bader charges", "method": {"name": "r²SCAN, with Bader's analysis of the density", "program": "our DFT code", "known_error": "In our tests on over 100 crystals, our DFT code's and VASP's mean charges of an element differed by 0.01 e in the median, and by about 0.3 e at most, in perchlorates, where our DFT code's match a calculation with all the electrons."}, "notes": ["Sites are numbered by element in the order of the structure's list, and are given only where an element's atoms differ by 0.05 e or more.", "A Bader charge is not an oxidation state: in a salt it's usually smaller, and in an alloy it also counts how the atoms share the space.", "Our own script averages the atoms' charges, and gives any maximum of the density on a bond between two like atoms of a non-metal or metalloid to those atoms.", "Electrons between the atoms, as in an electride, count as an atom's unless the density has a maximum there.", "The remaining notes are on the crystal's structure and ground state.", "r²SCAN puts the magnetic metals Cr, Fe and Co too low in energy beside many of their compounds, so one that has been made can seem unstable, most of all where that element is among its competing phases."], "caution": "The crystal's structure or ground state is in some doubt; see the notes after the results.", "structure": {"cell": {"a": 8.703, "c": 4.179}, "sites": [["Ca", "1a", 0, 0, 0], ["Co", "2c", "1/3", "2/3", 0], ["In", "3f", 0.5, 0, 0], ["In", "6m", 0.2066, 0.4132, 0.5]], "relaxed_in": "r²SCAN", "starting_structure": "a calculated one from the Alexandria database"}, "values": {"mean_charges_e": {"Ca": 1.43, "Co": -0.52, "In": -0.04}, "charges_of_unlike_sites_e": {"In1": 0.1, "In2": -0.12}, "mean_basin_volumes_Å3": {"Ca": 18.9, "Co": 15.2, "In": 25.0}}, "ground_state": {"method": "r²SCAN", "program": "our DFT code", "energy_above_hull_meV_per_atom": 51, "magnetic_order": "antiferromagnetic", "kind_of_order_is_decided_in_this_method": false}, "notes_on_the_results": {"notes": ["The remaining notes are on the crystal's structure and ground state.", "The magnetic order is undecided, since the lowest states are too close to rank with confidence. Only some starts reach its moments, and DFT often gives such a metal moments that the real one lacks, so this one's may not be real."]}, "run_times": {"this_property": ["Our DFT code, r²SCAN single point with Bader charges (24 atoms, 6×6×6 k-mesh, spin-polarised): 40 s on 16 vCPUs (AMD EPYC)."]}}